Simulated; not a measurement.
{"formula": "AlN", "crystal": "AlN", "space_group": "P6_3mc", "property": "how much a point defect lowers the lattice thermal conductivity", "of": {"defect": "Si on N's site", "site": "2b (0.3333, 0.6667, 0.3833)", "charge": 1, "unpaired_electrons": 2, "guest's_distance_from_that_site_in_r²SCAN_Å": 0.19, "masses_amu": {"Si": 28.1, "N": 14.0}, "1e20_per_cm3_as_percent_of_the_atoms": 0.1}, "series": ["Defects on N's site in AlN, at a charge of +1, as scatterers of heat", "Si on N's site in AlN, at each charge, as a scatterer of heat", "Si on N's site in different crystals, at a charge of +1, as a scatterer of heat"], "method": {"programs": "VASP 6.6.1 for the forces, phono3py 4.13 for three-phonon scattering and the Boltzmann equation, FourPhonon 1.3 for four-phonon scattering, and our own scripts for the sum over the three lowest branches, isotope scattering (by Tamura's formula), relaxations, force constants and T-matrix", "steps": ["The defect's spin and starting structure were taken from a separate search of ours in VASP, among several structures.", "It was relaxed in r²SCAN in supercells of 72 and 192 sites, and from r²SCAN's structure in HSE06 and in PBEsol in 72, each at that method's own lattice constants, in a uniform background charge, with its spin held. Since one k-point can distort a defect in the small supercell, r²SCAN relaxed it there with 3 symmetric ones, and the force that one alone then leaves was taken out of the other two methods' relaxations. Its distances and stretching constants are given for the large supercell in r²SCAN, and for the small one in the other two. ", "In each of those, force constants were calculated for the guest and its first neighbours, and for any far-moved or spin-bearing atoms and their neighbours, by moves of ±0.02 Å, with symmetry used for equivalent atoms. In r²SCAN's small supercell that was done for the nearest 18 atoms, out to about the second neighbours, and every method takes the outer ones' part from there. In r²SCAN's large supercell it was also done for 2 atoms at the ends of the bonds beyond those that the strain weakens most, and every method takes their part from there. HSE06 and PBEsol take the change from the small supercell to the large one from r²SCAN. Further out, to about 9 Å, the change in the force constants comes from the defect's strain and the pure crystal's third-order constants.", "Each phonon's rate of scattering is the T-matrix's, which holds to all orders for one defect in an endless crystal (after Mingo and others, 2010). It's averaged over the defect's orientations, multiplied by the concentration, and added to the phonon's other rates. A rate that is given for a frequency is a weighted mean over the phonons within about 12% of it, each scaled to it as the fourth power (or within about 20% and as the square, for the pure crystal's). So near a sharp resonance it can be far from the rate at that very frequency. Mass and bonds interfere, so their separate parts don't add up to the whole. A resonance here is a frequency at which one scattering channel's phase shift rises through an odd multiple of π/2, where that channel scatters as strongly as it can. It may be sharp or very broad, and is counted only if the shift goes on by at least 0.1π before it falls back. The shifts are found with the crystal's spectrum smoothed over about 0.2% of its highest frequency, so a resonance that needs a sharper feature of that spectrum, such as a flat band's edge, isn't counted. In 200 tests on coarser grids of frequencies and wavevectors, 96% gave the same result within 3%. In the others the lowest resonance moved by up to 60%, or was found on only one grid.", "The pure crystal was relaxed in each method, at 0 K and with no thermal expansion. HSE06's was relaxed in r²SCAN with the hybrid's change in the forces and stress added, as found in a supercell of 72 atoms.", "Its harmonic force constants come from moving each atom by ±0.02 Å, in r²SCAN in a supercell of 192 atoms. HSE06's and PBEsol's are those, plus the method's own difference from r²SCAN in 72 atoms. Each supercell has one k-point, away from Γ, and a cutoff of 420 eV. The dipoles' long-range part has VASP's Born charges in PBEsol, and the electronic permittivity in r²SCAN from our DFT code. It's multiplied by 1.01 in HSE06 and 0.92 in PBEsol, as fitted to their distant force constants.", "Its third- and fourth-order constants were fitted to the forces in small, randomly shaken supercells, in r²SCAN and in PBEsol. HSE06 has no fit of its own. It takes r²SCAN's, with the third order multiplied by 0.99, the ratio of the two methods' cubic forces in one shaken supercell.", "The conductivity is the lattice's alone, with three-phonon, four-phonon and natural isotope scattering, and is a mean over directions unless one is named. Relaxation times were summed over a mesh of 10,625 wavevectors, except in the three lowest branches, which our own script summed over 6,000 distinct ones that crowd towards Γ. There the three- and four-phonon rates are interpolated, with the three-phonon ones near Γ calculated on meshes two and four times as fine. For longer waves than were calculated, both are taken to fall as the square of the frequency. What the full solution of the Boltzmann equation adds to the relaxation times' result was taken from a mesh of 2,025 wavevectors, and the tunnelling between branches was added."], "known_error": "This method missed our pass mark against measurements at 300 K. For 11 impurities that give few free carriers, r²SCAN's added thermal resistivity is typically off by a factor of 1.6, either way, where the mark was 1.5. The worst three are off by 2.5 to 3, and the conductivity itself typically by 22%. Of 21 pairs of their samples that differ clearly, 15 are in the right order. A twelfth impurity gave no result. It's much worse for dopants that give free carriers. For five in Si, 3C-SiC and GaN, the measured added resistivity is typically four times r²SCAN's, and can be far more, probably because the carriers' own scattering is left out. So these values aren't those of a crystal with that many free carriers. The change in the force constants is cut off beyond the nearest atoms, in every method alike. Against r²SCAN's own forces for a frozen sound wave, on ten dopants, that put the bonds' part of the scattering off by about 10% in the middle of the acoustic band, and by a typical factor of 1.5 (2.7 at worst) at the lowest frequencies tested, either way. Against published calculations of 12 defects, r²SCAN's added resistivity is within 40% for nine. For three shallow dopants it's about two to four times smaller than theirs, which we haven't explained."}, "results": {"r²SCAN": {"mean_conductivity_at_300_K_without_free_carriers_W_per_m_K": {"pure": 339, "1e17 per cm³": 336, "1e18 per cm³": 315, "1e19 per cm³": 223, "1e20 per cm³": 88.6, "1e21 per cm³": 23.0}, "defects_per_cm3_that_lower_it_by": {"a tenth": 1.5e+18, "half": 2.4e+19}, "with_1e20_defects_per_cm3": {"fall_at_300_K_percent": 74, "added_thermal_resistivity_at_300_K_m_K_per_kW": 8.3, "conductivity_at_300_K_with_part_of_the_scattering_W_per_m_K": {"the change of mass alone": 301, "the change of the bonds alone": 89.3}, "other_conductivities_W_per_m_K": {"across c, at 300 K": {"pure": 347, "with_defects": 85.4}, "along c, at 300 K": {"pure": 324, "with_defects": 95.0}, "at 200 K": {"pure": 724, "with_defects": 110}, "at 400 K": {"pure": 219, "with_defects": 75.3}, "at 600 K": {"pure": 129, "with_defects": 58.4}, "with boundaries that limit free paths to 20 nm, at 300 K": {"pure": 36.8, "with_defects": 24.4}, "with boundaries that limit free paths to 100 nm, at 300 K": {"pure": 103, "with_defects": 43.3}, "with boundaries that limit free paths to 1000 nm, at 300 K": {"pure": 227, "with_defects": 60.5}}, "below_which_half_of_the_heat_is_carried_by_relaxation_times_at_300_K": {"frequency_THz": {"pure": 5.4}, "free_path_nm": {"pure": 280}}, "mean_scattering_rates_of_phonons_at_300_K_per_ns": {"2 THz": {"by_the_defects": 8.4, "by_their_mass_alone": 0.031, "by_their_bonds_alone": 7.8, "in_the_pure_crystal": 3.2}, "3 THz": {"by_the_defects": 110, "by_their_mass_alone": 0.17, "by_their_bonds_alone": 82, "in_the_pure_crystal": 7.0}, "4 THz": {"by_the_defects": 460, "by_their_mass_alone": 0.58, "by_their_bonds_alone": 310, "in_the_pure_crystal": 13}, "6 THz": {"by_the_defects": 190, "by_their_mass_alone": 4.3, "by_their_bonds_alone": 220, "in_the_pure_crystal": 32}, "8 THz": {"by_the_defects": 180, "by_their_mass_alone": 15, "by_their_bonds_alone": 180, "in_the_pure_crystal": 63}, "12 THz": {"by_the_defects": 180, "by_their_mass_alone": 8.7, "by_their_bonds_alone": 180, "in_the_pure_crystal": 150}}}, "lowest_resonance": {"frequency_THz": 3.8}, "the_guest's_neighbours": [{"to": "1 Al", "distance_Å": 2.26, "stretching_constant_eV_per_Å2": 10.6}, {"to": "1 Al", "distance_Å": 2.28, "stretching_constant_eV_per_Å2": 9.7}, {"to": "1 Al", "distance_Å": 2.31, "stretching_constant_eV_per_Å2": 8.9}, {"to": "1 Al", "distance_Å": 2.39, "stretching_constant_eV_per_Å2": 5.8}], "N's_neighbours_in_the_pure_crystal": [{"to": "3 Al", "distance_Å": 1.89, "stretching_constant_eV_per_Å2": 9.0}, {"to": "1 Al", "distance_Å": 1.9, "stretching_constant_eV_per_Å2": 8.2}], "principal_stiffnesses_against_moving_that_atom_alone_eV_per_Å2": {"Si": [12.1, 12.9, 17.6], "N in the pure crystal": [21.3, 22.4, 22.4]}}, "HSE06": {"no_result": "Its distortion in HSE06 is much like r²SCAN's, but turned or mirrored. So the force constants that HSE06 takes from r²SCAN don't fit its own, and no values are given."}, "PBEsol": {"mean_conductivity_at_300_K_without_free_carriers_W_per_m_K": {"pure": 308, "1e17 per cm³": 304, "1e18 per cm³": 277, "1e19 per cm³": 186, "1e20 per cm³": 69.3, "1e21 per cm³": 16.0}, "defects_per_cm3_that_lower_it_by": {"a tenth": 9.7e+17, "half": 1.8e+19}, "with_1e20_defects_per_cm3": {"fall_at_300_K_percent": 78, "added_thermal_resistivity_at_300_K_m_K_per_kW": 11, "conductivity_at_300_K_with_part_of_the_scattering_W_per_m_K": {"the change of mass alone": 274, "the change of the bonds alone": 69.4}, "other_conductivities_W_per_m_K": {"across c, at 300 K": {"pure": 314, "with_defects": 66.1}, "along c, at 300 K": {"pure": 297, "with_defects": 75.7}, "at 200 K": {"pure": 644, "with_defects": 79.2}, "at 400 K": {"pure": 201, "with_defects": 60.8}, "at 600 K": {"pure": 118, "with_defects": 48.2}, "with boundaries that limit free paths to 20 nm, at 300 K": {"pure": 35.5, "with_defects": 23.2}, "with boundaries that limit free paths to 100 nm, at 300 K": {"pure": 97.6, "with_defects": 40.2}, "with boundaries that limit free paths to 1000 nm, at 300 K": {"pure": 211, "with_defects": 52.7}}, "below_which_half_of_the_heat_is_carried_by_relaxation_times_at_300_K": {"frequency_THz": {"pure": 5.2}, "free_path_nm": {"pure": 260}}, "mean_scattering_rates_of_phonons_at_300_K_per_ns": {"2 THz": {"by_the_defects": 76, "by_their_mass_alone": 0.037, "by_their_bonds_alone": 66, "in_the_pure_crystal": 3.7}, "3 THz": {"by_the_defects": 300, "by_their_mass_alone": 0.2, "by_their_bonds_alone": 310, "in_the_pure_crystal": 7.8}, "4 THz": {"by_the_defects": 360, "by_their_mass_alone": 0.71, "by_their_bonds_alone": 320, "in_the_pure_crystal": 15}, "6 THz": {"by_the_defects": 170, "by_their_mass_alone": 6.0, "by_their_bonds_alone": 200, "in_the_pure_crystal": 36}, "8 THz": {"by_the_defects": 190, "by_their_mass_alone": 12, "by_their_bonds_alone": 190, "in_the_pure_crystal": 70}, "12 THz": {"by_the_defects": 170, "by_their_mass_alone": 8.8, "by_their_bonds_alone": 170, "in_the_pure_crystal": 180}}}, "lowest_resonance": {"frequency_THz": 2.6}, "the_guest's_neighbours": [{"to": "2 Al", "stretching_constant_eV_per_Å2": 8.6}, {"to": "1 Al", "stretching_constant_eV_per_Å2": 9.6}, {"to": "1 Al"}], "N's_neighbours_in_the_pure_crystal": [{"to": "3 Al", "distance_Å": 1.89, "stretching_constant_eV_per_Å2": 8.8}, {"to": "1 Al", "distance_Å": 1.9, "stretching_constant_eV_per_Å2": 7.9}], "principal_stiffnesses_against_moving_that_atom_alone_eV_per_Å2": {"Si": [11.3, 12.4, 15.9], "N in the pure crystal": [19.9, 21.1, 21.1]}}}, "structure": {"host": {"cell_in_Å": {"r²SCAN": {"a": 3.105, "c": 4.976}, "HSE06": {"a": 3.104, "c": 4.975}, "PBEsol": {"a": 3.113, "c": 4.982}}, "sites_in_r²SCAN": [["Al", "2b", 0.3333, 0.6667, 0.0017], ["N", "2b", 0.3333, 0.6667, 0.3833]], "starting_structure": "a measured one from the Crystallography Open Database"}, "the_guest's_place_in_r²SCAN_as_fractions_of_the_cell": [0.343, 0.671, 0.345], "nearby_atoms_in_r²SCAN_in_Å_from_the_guest_with_x_along_a_and_y_in_the_plane_of_a_and_b": [["Si", 0.0, 0.0, 0.0], ["Al", 1.79, -1.09, 0.85], ["Al", -0.09, 2.08, 0.91], ["Al", -1.86, -1.02, 0.91], ["Al", 0.01, -0.04, -2.39], ["N", -0.02, 1.83, -2.39], ["N", -1.62, -0.94, -2.39], ["N", 1.62, -0.96, -2.43], ["N", 1.53, 2.71, 0.2], ["N", 3.16, -0.02, 0.18], ["N", -1.61, -2.72, 0.19], ["N", 1.59, -2.8, 0.18], ["N", -3.22, 0.0, 0.19], ["N", -1.64, 2.77, 0.19], ["Al", -0.02, -0.01, 3.25], ["N", 1.56, -0.93, 2.71], ["N", -0.03, 1.83, 2.76], ["N", -1.61, -0.92, 2.75]]}, "notes": {"on all the methods": ["These values are for this defect alone, spread at random, with no clusters or precipitates. The higher concentrations may be far more than the crystal can dissolve.", "A charged defect comes with free carriers or with other defects that balance its charge, and their own scattering is left out, as is any heat that carriers conduct. For a shallow dopant, the free carriers can scatter more than the dopant does.", "The charge's pull on the ions is included only within the supercell. In 16 tests in r²SCAN, carrying it on to 11 Å by Coulomb's law typically raised the added resistivity by about 10% (from −4 to +21%), so it's probably a little low here, unless other charges screen that pull. The rates at the lowest frequencies typically rose by half, and at most nearly threefold, while some others fell. In 56 more tests it moved the lowest resonance by over 10% in about a tenth, and at most by a factor of two.", "Scattering by the defect's spin, or by its hopping between equivalent distortions, is left out.", "Spin–orbit coupling is left out.", "In r²SCAN, the added resistivity at 1e20 per cm³ changes by 2.2% without the finest mesh of wavevectors, by relaxation times, and by 6.6% if the second neighbours' own force constants come from the strain alone.", "In the small supercell, one k-point leaves a force of up to 0.14 eV/Å in r²SCAN on the structure that was relaxed with several. So the defect feels its periodic images strongly there, and the other methods' differences from r²SCAN are less sure.", "The pure crystal's own force constants and scattering rates were calculated once beforehand, in 203 core-hours, which the runs below leave out.", "VASP prints its BRMIX warning once in a charged cell's first, rough run, since that starts from neutral atoms' density. That one is harmless."], "on PBEsol": ["Its highest filled level lies only 0.36 eV below the lowest empty one of that spin. The force constants are sensitive to that gap, and phonons may also scatter by exciting the electrons, which is left out."]}, "run_times": ["r²SCAN relaxation in VASP, 7 runs (72 to 192 atoms): 263 to 2,600 s each on 32 vCPUs (AMD EPYC, Intel Xeon).", "r²SCAN relaxation in VASP (72 atoms): 95 s on 16 vCPUs (AMD EPYC).", "r²SCAN force constants in VASP, 4 runs (72 atoms): 1,329 to 2,125 s each on 16 vCPUs (AMD EPYC).", "the change in the force constants, and the supercell's stability, 5 runs: 2 to 3 s each on 4 vCPUs (AMD EPYC, Intel Xeon).", "r²SCAN force constants in VASP, 10 runs (192 atoms): 1,767 to 4,953 s each on 32 vCPUs (AMD EPYC).", "the T-matrix, and the Boltzmann equation in phono3py, 2 runs: 275 to 293 s each on 16 vCPUs (AMD EPYC).", "the scattering's phase shifts, for any resonances, 2 runs: 70 to 72 s each on 16 vCPUs (Intel Xeon).", "HSE06 relaxation in VASP, 3 runs (72 atoms): 1,572 to 1,645 s each on 16 vCPUs (Intel Xeon).", "HSE06 single point, with the orbitals' phases, in VASP (72 atoms): 311 s on 16 vCPUs (Intel Xeon).", "HSE06 force constants in VASP, 4 runs (72 atoms): 1,429 to 3,543 s each on 16 vCPUs (AMD EPYC, Intel Xeon).", "the T-matrix, and the Boltzmann equation in phono3py, with no result: 26 s on 16 vCPUs (AMD EPYC).", "PBEsol relaxation in VASP (72 atoms): 213 s on 16 vCPUs (Intel Xeon).", "PBEsol force constants in VASP (72 atoms): 1,325 s on 16 vCPUs (Intel Xeon)."]}